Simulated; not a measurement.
{"formula": "Ba2In", "space_group": "Pnma", "property": "dilute substitutional solute", "of": {"solute": "Y"}, "method": {"name": "r²SCAN supercell, relaxed in a fixed cell and corrected for its strain", "program": "dft", "known_error": "In pure non-magnetic metals, plain r²SCAN missed 22 measured heats of solution by 0.13 eV on average and up to 0.5, 32 changes of volume by 0.6 Å³ and up to 3.8, with transition metals' the worst, and 18 bindings with a vacancy by 0.07 eV and up to 0.2, and all three heats at saturation were 0.3 to 0.7 eV too high; no compound was checked; no magnet was checked in this functional."}, "notes": ["One atom of Y took the place of one of Ba or In in a ferromagnetic supercell of 48 atoms that repeats every 13.7 Å, and the atoms were relaxed in the fixed cell. Each of three unlike sites was calculated.", "An element's sites are numbered in the order in which the structure lists them."], "caution": "The crystal's structure or ground state is in some doubt; see the notes after the results.", "structure": {"cell": {"a": 8.243, "b": 5.926, "c": 10.975}, "sites": [["Ba", "4c", 0.0198, 0.25, 0.1899], ["Ba", "4c", 0.1729, 0.25, 0.5752], ["In", "4c", 0.2361, 0.25, 0.8955]], "relaxed_in": "r²SCAN", "starting_structure": "a calculated one from the Materials Project"}, "values": {"heat_of_solution_from_its_element_eV": null, "heat_of_solution_at_saturation_eV": null, "change_of_volume_Å3_per_solute_atom": null}, "ground_state": {"method": "r²SCAN", "program": "dft", "energy_above_hull_meV_per_atom": 10, "magnetic_order": "ferromagnetic", "kind_of_order_is_decided_in_this_method": false}, "notes_on_the_results": {"notes": ["With the Y on Ba1, a check fails. One Ba lies 8.2 Å away, about as far as the supercell reaches, yet its bond to one Ba, which is 6.9 Å from the defect, goes from 4.41 to 4.68 Å. So the distortion may be that of the defect and its copies together, and a lone one's may differ. With the Y on In, a check fails. Of the 32 atoms over 5.7 Å away, it moves 1 by more than the 0.5 Å that is allowed. The largest such move is In's 0.65 Å, so the supercell may be too small for it, or the crystal unstable. So the numbers below are only as calculated, and none counts as a value.", "Its heat of solution on Ba2 is 0.05 eV, counted from hcp Y (space group P6_3/mmc, ferromagnetic in r²SCAN, unlike the real metal; the moments lower that metal by about 40 meV per Y atom). That is for the growth of the host that favours the solute most, with a chemical potential, counted from the element at 0 K, of −0.16 eV for Ba, in equilibrium with solid BaIn from the Materials Project and solid Ba₂₈In₁₁ (structure by analogy). The heat would be 0.25 eV on Ba1 and 0.85 eV on In, in the growth that favours each. At saturation the heat on Ba2 is 0.37 eV, with chemical potentials, counted from the elements at 0 K, of −0.32 eV for Y and −0.16 eV for Ba, in equilibrium with solid BaIn from the Materials Project, solid Ba₂₈In₁₁ (structure by analogy) and solid Y₃In₂ (structure by analogy). That heat depends on how stable solid Ba₂₈In₁₁ and solid Y₃In₂ really are, for which only a predicted structure was used. The higher the heat at saturation, the less dissolves.", "With the Y on Ba2, relaxing moves the nearest atoms: 4 In by 0.20 to 0.34 Å inwards; 5 Ba by 0.09 Å inwards on average. The Y ends 0.22 Å off the site, and as nearest neighbours has 4 In at 3.21 to 3.34 Å and 5 Ba at 4.11 to 4.16 Å. By the cell's stress and the host's bulk modulus, each atom of Y would shrink the crystal by 20.8 Å³, or 47% of a mean atom's volume. One In lies 8.3 Å away, about as far as the supercell reaches, yet its bond to one Ba, which is 6.9 Å from the defect, goes from 4.23 to 4.40 Å. So the distortion may be that of the defect and its copies together, and a lone one's may differ. The Y has next to no moment. It changes the crystal's net moment by −0.23 μB.", "No site between the atoms was calculated. Each cell was relaxed again after the Y had been pushed 0.3 Å off its place, so that no symmetry could hold it. That relaxation gained 0.05 eV for the lone Y on In, but a later run or check failed there, so the results above leave that out. A lower form may still have been missed. Zero-point motion and the entropy of vibrations are left out.", "The remaining notes are on the crystal's structure and ground state.", "Learned potentials relaxed some other structures of this formula and put them higher, and DFT didn't calculate them, so one may still be lower.", "The magnetic order is undecided, since the lowest states are too close to rank with confidence. DFT often gives a metal weak moments that the real one lacks, so this one's may not be real."]}, "run_times": {"this_property": ["Choice of a supercell: 2 s on 16 vCPUs (Intel Xeon).", "r²SCAN single point, 13 runs: from 66 s (12 atoms, 288 k-points, spin-polarised) to 56 min (48 atoms, 72 k-points, spin-polarised) on 16 vCPUs, summing to 2.4 h.", "r²SCAN single point (48 atoms, 72 k-points, spin-polarised): 36 min on 32 vCPUs (Intel Xeon).", "r²SCAN relaxation in a fixed cell, 14 runs (48 atoms, 2×2×2 k-mesh, spin-polarised): from 4.0 min (5 steps) to 11 min (9 steps) on 16 vCPUs, summing to 1.8 h.", "Together these used 86 vCPU-hours.", "Its runs, timed or not, include those on the perfect crystal, but not any shared ones behind its elements' energies and its competing phases."]}}